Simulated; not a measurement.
{"property": "capture of carriers at a defect's level", "host": "wurtzite AlN", "formula": "AlN", "space_group": "P6_3mc", "defect": "C on a site of N next to C on a site of N", "symbol": "C_N–C_N", "level": "(+1/0)", "series": ["Capture at the levels of C_N–C_N in wurtzite AlN", "Capture at the (+1/0) level of C_N in wurtzite AlN, alone and with a neighbouring defect"], "method": "Every value is calculated by DFT, and not measured, in our plane-wave PAW DFT code. Each is under its method's name: the screened hybrid HSE06; DD-r²SCAN, which is r²SCAN with a share of 1/ε∞ = 0.236 of unscreened exact exchange; the middle-range hybrid HISS; or plain r²SCAN, whose gap is too narrow. The cell has 160 sites, on r²SCAN's lattice, with one mean-value k-point and smooth cutoffs centred on 480 eV (HSE06 and HISS) and 510 eV (DD-r²SCAN and r²SCAN). Each charge's start came from a search of many sites, shapes and spins in r²SCAN and HSE06, on an earlier build. HSE06 relaxed those starts. To find two states that a downhill path joins, one charge's structure is then given the other charge and relaxed. Each method relaxed both states at those spins, and followed each along the line through the minima, with closed shells kept unpolarised. Lower electronic states were searched for at both minima's structures, and not at the other points. The points take a looser SCF tolerance than the default, which moved a test's energy by under 0.2 meV. Where the carrier leaves its orbital on the defect, the difference of the two curves is extended as a straight line. Levels have Kumagai and Oba's correction (Phys. Rev. B 89, 195205), and count from that method's own band edges. The ions beyond the cell are added, as a second vibration that a point charge displaces, to the relaxation energies, Huang–Rhys factors, light, barriers and cross-sections. Cross-sections follow Alkauskas, Yan and Van de Walle (Phys. Rev. B 90, 075202), on each method's anharmonic curves. All take HSE06's electron–phonon coupling with the bands within 26 meV of the edge, uncorrected for the cell's charge, and a point charge's Sommerfeld factor at HSE06's harmonic mean mass. That analysis is by our own code. There is no spin–orbit coupling, dispersion term, vibrational entropy or narrowing of the gap by vibrations.", "lab_check": {"result": "This kind missed most of the marks that were set before it was compared with measurements. Only its levels passed. The figures are HSE06's, mostly for Si, Ge and GaN, and no gate oxide or silicon nitride was checked.", "levels": "Passed in HSE06 and DD-r²SCAN, and missed in the other two. 55 of 57 were found, and missed by 0.13 eV on average (10% of the gap), and by up to 0.67. DD-r²SCAN's missed by 0.13, HISS's by 0.18 and r²SCAN's by 0.28. Differences within a host missed by 0.14 eV, which is 90% of their mean size, though those over 0.2 eV had the right sign in 93% of pairs. The only three in oxides (Ga₂O₃ and ZnO) were all about 0.4 eV too shallow (34 to 71% of their depth). HSE06's gaps of GaN and AlN are 8% too narrow, and the other hybrids' 5 to 16% too wide. Oxides' gaps may be further off.", "relaxation_energies": "Missed. 20 were too large by 0.17 eV on average (53% of the measured mean), as an offset and not a factor, and the other hybrids' were larger still. In GaN about 0.07 eV of that comes from how the measured ones are defined. Changes within a host were good to 28%, and those over 0.1 eV had the right sign in 96% of pairs. Ten phonon energies were 37% too low, largely as they leave out the ions beyond the cell.", "light": "Missed. All 16 energies were too low, by 0.45 eV on average (17%; DD-r²SCAN's missed by 12% and HISS's by 11%) and by up to 1.3 in ZnO, though changes over 0.2 eV within a host all had the right sign. Ten widths in GaN were within 11% on average, but their order was unreliable.", "cross_sections": "Missed badly. 30 of 44 got a value. The 16 that release under three times their relaxation energy were off by a median factor of 10, and by up to 10⁵. The other 14 were off by a median factor of about 6,000, and by up to 10¹⁰ or more, nearly all too low, as were all 7 at attractive centres.", "barriers": "Missed. The cross-sections' own had a value for only 11, which missed by 0.02 eV on average, or as much as their size. Of the 16 classical barriers on the curves, 8 were under 0.1 eV, and the rest were 0.12 to 2.3 eV. So a high barrier or a small cross-section here doesn't show that the real capture is slow."}, "known_error": "A random sample, of 69 levels of 25 defects, was repeated in HSE06 in a cell about twice as large, at one k-point. In gaps over 2 eV the levels moved by 0.3% of the gap on average, the relaxation energies by 1.5% of their mean and the barriers by 5% of theirs. In narrower gaps those were 1.3%, 7% and 27%, the last mostly in a few cases. Cross-sections typically moved under twofold, but at worst by over 10⁵ (in Ge). By the later, fuller set of those repeats, about one in nine distances between the minima, and one in seven Huang–Rhys factors, moved by 10% or more. Searching 26 crossings in all coordinates changed their barriers by about 20% of their mean, and lowered 5 by over 0.1 eV. In a small cell, VASP's HSE06 repeated 172 sums of the two relaxation energies to 0.3% of their mean in the wider gaps, and to 0.5% in the narrower. In one more it ended in another electronic state, and was 55% higher. A barrier that rests on an extended curve is rough. Searching 61 defects again, with three times the random moves, found a lower state at 7 of their 183 stable charges (4%).", "definitions": "Q is the mass-weighted distance along the straight line from the higher charge's minimum (x = 0) to the lower's (x = 1). A charge's relaxation energy is its energy at the other's structure above its own minimum. Its phonon energy is from the cell's curvature along Q about that minimum, and its Huang–Rhys factor counts the phonons in its relaxation. A barrier on the curves is the least classical energy at which the two states meet, with the carrier at its band's edge. Tunnelling or a crossing off the line can make a real activation energy far lower, and a repulsive centre's field adds to it. Marcus's is (released − λ)²/4λ, for the mean relaxation energy λ, where the two are within twofold. A capture is inverted if it releases more than the final charge's relaxation energy. Light's energies are vertical ones, between the level and that band's edge. They're given where they lie in the gap and both charges keep the carrier on the defect, and don't show that it glows. A width is at half height, for a Gaussian. It takes one vibration along the line for all those in the cell, and so is narrower than they would give wherever soft and stiff ones both take part. A cross-section is for direct capture by many phonons alone, into one final structure, and is the coefficient over √(3kT/m), with the density-of-states mass. It leaves out capture through excited or hydrogen-like states, other vibrations, Auger capture and light, so a real one can be far larger. The carrier is taken to be in its band, though many oxides trap holes by themselves. A host's atom between the sites, with an empty site beside it, has sometimes just swung aside by about 1 Å, with its bonds whole. A small v is a vacancy.", "notes_with_values_in_HSE06_unless_they_name_another_method": ["Some of these results are doubtful; see the notes after them."], "band_gap_eV": {"HSE06": 5.59, "DD-r²SCAN": 6.65, "HISS": 6.62, "r²SCAN": 4.91}, "level_above_valence_band_eV": {"HSE06": 1.38, "DD-r²SCAN": 1.84, "HISS": 1.88, "r²SCAN": 0.67}, "distance_between_the_minima_u½Å": {"HSE06": 3.49, "DD-r²SCAN": 3.81, "HISS": 3.88, "r²SCAN": 3.58}, "longest_move_of_an_atom_Å": {"HSE06": 0.62, "DD-r²SCAN": 0.66, "HISS": 0.64, "r²SCAN": 0.67}, "part_of_each_relaxation_energy_from_ions_beyond_the_cell_eV": 0.2, "states": [{"charge": 1, "net_spin_μB": 1, "structure_in_HSE06": "One C lies 0.96 Å from a 4-fold site of N, with 1 C at 1.61 Å and 4 Al at 1.87 to 2.30 Å. One C lies 0.53 Å from a 4-fold site of N, with 1 C at 1.61 Å and 4 Al at 1.94 to 2.16 Å. Those two atoms are 1.61 Å apart.", "relaxation_is_a_rough_one_from_an_extended_curve_in": "r²SCAN", "relaxation_energy_eV": {"HSE06": 1.29, "DD-r²SCAN": 1.26, "HISS": 1.38, "r²SCAN": 0.99}, "phonon_energy_meV": {"HSE06": 60, "DD-r²SCAN": 57, "HISS": 56, "r²SCAN": 59}, "Huang_Rhys_factor": {"HSE06": 20.0, "DD-r²SCAN": 20.0, "HISS": 23.0, "r²SCAN": 15.0}}, {"charge": 0, "net_spin_μB": 0, "structure_in_HSE06": "One C lies 0.35 Å from a 4-fold site of N, with 4 Al at 1.93 to 2.19 Å and 1 C at 2.47 Å. One C lies on a 4-fold site of N, with 4 Al at 1.93 to 2.02 Å and 1 C at 2.47 Å. Those two atoms are 2.47 Å apart.", "relaxation_energy_eV": {"HSE06": 1.39, "DD-r²SCAN": 1.52, "HISS": 1.46, "r²SCAN": 1.53}, "phonon_energy_meV": {"HSE06": 41, "DD-r²SCAN": 42, "HISS": 39, "r²SCAN": 43}, "Huang_Rhys_factor": {"HSE06": 31.0, "DD-r²SCAN": 33.0, "HISS": 34.0, "r²SCAN": 33.0}}], "electron_capture": {"reaction": "C_N–C_N(+1) + e⁻ → C_N–C_N(0)", "centre": "attractive", "energy_released_eV": {"HSE06": 4.21, "DD-r²SCAN": 4.8, "HISS": 4.73, "r²SCAN": 4.24}, "barrier_on_the_curves_eV": {"HSE06": "over 2.5", "DD-r²SCAN": "over 2.5", "HISS": "over 2.5", "r²SCAN": "over 2.5"}, "Marcus's_barrier_eV": {"HSE06": 1.54, "DD-r²SCAN": 2.11, "HISS": 1.93, "r²SCAN": 1.76}, "emitted_light_eV": {"HSE06": 2.82, "DD-r²SCAN": 3.29, "HISS": 3.28, "r²SCAN": 2.71}, "its_width_at_0_K_eV": {"HSE06": 0.53, "DD-r²SCAN": 0.53, "HISS": 0.53, "r²SCAN": 0.53}, "absorbed_light_that_frees_the_carrier_eV": {"HSE06": 5.5, "DD-r²SCAN": 6.06, "HISS": 6.12}, "doubts_on_the_cross_section": "In HSE06 the capture releases over three times its relaxation energy, where one vibration gives far too little, and other routes usually take over. The coupling along the line is very weak, as it is where symmetry forbids it, so other vibrations, or a band just past the edge, may carry the capture. An attractive centre often captures much faster through its hydrogen-like states.", "direct_multiphonon_cross_section_at_300_K_cm²": {"HSE06": "under 1e-24", "DD-r²SCAN": "under 1e-24", "HISS": "under 1e-24", "r²SCAN": "under 1e-24"}, "in_HSE06": {"coupling_eV_per_u½Å": 0.0006, "coupling_taken_at": "C_N–C_N(0)", "Sommerfeld_factor_at_300_K": 11.0}}, "hole_capture": {"reaction": "C_N–C_N(0) + h⁺ → C_N–C_N(+1)", "centre": "neutral", "energy_released_eV": {"HSE06": 1.38, "DD-r²SCAN": 1.84, "HISS": 1.88, "r²SCAN": 0.67}, "barrier_rests_on_an_extended_curve_in": "r²SCAN", "barrier_on_the_curves_eV": {"HSE06": 0.01, "r²SCAN": 0.07}, "Marcus's_barrier_eV": {"HSE06": 0.0, "DD-r²SCAN": 0.04, "HISS": 0.04, "r²SCAN": 0.07}, "emitted_light_eV": {"HSE06": 0.1, "DD-r²SCAN": 0.59, "HISS": 0.5}, "its_width_at_0_K_eV": {"DD-r²SCAN": 0.39}, "absorbed_light_that_frees_the_carrier_eV": {"HSE06": 2.77, "DD-r²SCAN": 3.36, "HISS": 3.34, "r²SCAN": 2.2}, "direct_multiphonon_cross_section_at_300_K_cm²": {"HSE06": 6.6e-16, "DD-r²SCAN": 1.3e-17, "HISS": 4e-17, "r²SCAN": 1.9e-16}, "its_range_among_the_hybrids_in_decades": 1.7, "in_HSE06": {"coupling_eV_per_u½Å": 0.0044, "coupling_taken_at": "C_N–C_N(+1)", "Sommerfeld_factor_at_300_K": 1.0, "coefficient_at_300_K_cm³_per_s": 6.1e-09, "cross_section_cm²": {"150 K": 9.4e-16, "450 K": 5.2e-16}, "its_activation_energy_near_300_K_eV": -0.01}}, "agreement_between_methods": {"the_level_lies": {"in the gap's lower half": "HSE06, DD-r²SCAN, HISS and r²SCAN"}, "the_lower_barrier_on_the_curves_is": {"the hole's": "HSE06, DD-r²SCAN, HISS and r²SCAN"}, "the_electron's_capture_is": {"inverted": "HSE06, DD-r²SCAN, HISS and r²SCAN"}, "the_hole's_capture_is": {"inverted": "HSE06, DD-r²SCAN and HISS", "not inverted": "r²SCAN"}, "range_of_λ_among_the_hybrids_as_percent_of_its_mean": 6}, "atoms_in_HSE06": {"orbital_that_takes_the_carrier": "By Löwdin's projections at x = 0.5 and one k-point, which can make like atoms differ, it has 36% on C2 (mostly p) and 24% on C1 (mostly p), and 2% on the half of the atoms that is furthest from the defect.", "bonds_and_near_distances_that_change_most_Å_from_+1_to_0": ["Al7–C1 3.139 → 2.185", "C1–C2 1.608 → 2.473", "Al2–C1 2.301 → 2.768", "Al6–C2 2.161 → 2.024", "Al5–C2 2.156 → 2.021", "Al4–C1 2.040 → 1.953"], "columns": "atom | place at x = 0, in Å from the defect's middle | move to x = 1, in Å | moments at x = 0 and 1, in μB | Bader charges likewise", "nearest_atoms": ["C1 | 0.46 0.27 -0.60 | 0.23 0.13 -0.56 | 0.27 0.00 | -1.95 -2.38", "C2 | -0.46 -0.27 0.60 | -0.15 -0.09 0.20 | 0.28 0.00 | -2.02 -2.39", "Al1 | -1.05 -0.61 -1.25 | 0.07 0.04 0.13 | 0.03 0.00 | 2.43 2.44", "Al2 | 0.97 0.56 1.62 | -0.06 -0.04 -0.03 | 0.03 0.00 | 2.47 2.46", "Al3 | 2.35 -0.49 -0.72 | 0.03 -0.01 -0.08 | 0.06 0.00 | 2.45 2.46", "Al4 | 0.76 2.28 -0.72 | 0.01 0.03 -0.08 | 0.06 0.00 | 2.45 2.46", "Al5 | -2.26 0.50 1.51 | -0.03 0.02 0.00 | 0.06 0.00 | 2.45 2.45", "Al6 | -0.71 -2.21 1.50 | 0.01 -0.04 0.00 | 0.06 0.00 | 2.45 2.45", "Al7 | 0.74 0.43 -3.73 | -0.03 -0.01 0.37 | 0.00 0.00 | 2.43 2.44", "N1 | 0.82 -3.13 0.97 | 0.01 -0.04 0.00 | 0.02 0.00 | -2.48 -2.49", "N2 | -2.29 2.28 0.97 | -0.03 0.03 0.00 | 0.02 0.00 | -2.47 -2.49"]}, "curves_in_HSE06": {"columns": "x | Q in u½Å | the cell's energy in eV above its own minimum, of C_N–C_N(+1) | of C_N–C_N(0). Brackets mark a point that the curve leaves out, as one charge's electrons are changing their state there or before it, and a dash one that wasn't obtained.", "points": ["-0.48 | -1.69 | 2.677 | 5.388", "-0.39 | -1.36 | 1.460 | 3.885", "-0.28 | -0.99 | 0.628 | 2.715", "-0.21 | -0.75 | 0.317 | 2.184", "0.00 | 0.00 | 0.000 | 1.186", "0.17 | 0.58 | 0.098 | 0.784", "0.33 | 1.16 | 0.299 | 0.522", "0.50 | 1.75 | 0.518 | 0.326", "0.67 | 2.33 | 0.720 | 0.168", "0.83 | 2.91 | 0.900 | 0.050", "1.00 | 3.49 | 1.088 | 0.000", "1.29 | 4.51 | 1.665 | 0.288", "1.40 | 4.89 | 2.085 | 0.645", "1.54 | 5.38 | (2.957) | 1.474", "1.66 | 5.79 | – | 2.685"]}, "host_crystal": {"primitive_cell_Å": ["3.1071 0.0000 0.0000", "-1.5536 2.6908 0.0000", "0.0000 0.0000 4.9789"], "supercell_matrix": [[-4, 0, 0], [1, -2, 2], [2, 5, 0]], "nearest_image_Å": 12.4, "means_over_directions_in_r²SCAN": {"optical_permittivity": 4.24, "static_permittivity": 8.23, "mean_longitudinal_optical_phonon_meV": 113}, "masses_of_one_band_and_valley_in_HSE06": {"electron": {"density_of_states": 0.3, "harmonic_mean": 0.3}, "hole": {"density_of_states": 1.6, "harmonic_mean": 0.64}}}, "notes_on_the_results": {"notes_with_values_in_HSE06_unless_they_name_another_method": ["C_N–C_N(+1) is never the lowest charge (a negative U), by at least 0.07 eV: +2 and 0 are equal at 1.45 eV from the valence band's edge.", "In HSE06, DD-r²SCAN, HISS and r²SCAN an atom moves by over 0.6 Å, so one straight vibration describes the change only roughly."]}, "run_times": ["HSE06 relaxation and search for lower electronic states in our DFT code, 3 runs (160 atoms): 17 to 24 s each on one H100.", "HSE06 in our DFT code: both charges' relaxations, the points of both curves, and the searches for lower electronic states (160 atoms): 155 s on one H100.", "HSE06 relaxation of the perfect supercell, and band edges in the primitive cell, in our DFT code (160 atoms): 16 s on one H200.", "HSE06 electron–phonon couplings with the band edges in our DFT code (160 atoms): 95 s on one H100.", "DD-r²SCAN in our DFT code: both charges' relaxations, the points of both curves, and the searches for lower electronic states (160 atoms): 183 s on one H100.", "DD-r²SCAN relaxation of the perfect supercell, and band edges in the primitive cell, in our DFT code (160 atoms): 17 s on one H200.", "HISS in our DFT code: both charges' relaxations, the points of both curves, and the searches for lower electronic states (160 atoms): 213 s on one H100.", "HISS relaxation of the perfect supercell, and band edges in the primitive cell, in our DFT code (160 atoms): 34 s on one H200.", "r²SCAN in our DFT code: both charges' relaxations, the points of both curves, and the searches for lower electronic states (160 atoms): 529 s on 32 vCPUs (AMD EPYC 9755).", "r²SCAN relaxation of the perfect supercell, and band edges in the primitive cell, in our DFT code (160 atoms): 12 s on one H200."]}